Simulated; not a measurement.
{"formula": "Li7In2", "space_group": "P-3m1", "property": "optical response and colour of a metal", "method": {"name": "r²SCAN", "program": "dft", "known_error": "In our tests on 21 metals, its reflectance near 633 nm missed the measured one by 4 percentage points in the median, but by 19 to 28 in copper, TiN and AuAl₂, and in an earlier test by 38 in VN."}, "notes": ["The spectrum is that of independent particles, without local fields or spin–orbit coupling. The free electrons' damping isn't calculated, but taken as 0.1 eV. The transitions between bands are smeared by 0.1 eV, and their lifetimes, which would smooth peaks and dips, are left out.", "A reflectance is a flat surface's at normal incidence, and the colour is that of its mirror reflection in daylight. They and ε are means over polarisations. The film is free-standing and has that mean ε, and the sunlight is AM1.5G. The sphere is far smaller than the wavelength, and a value for a range is a mean over photon energy. The dip is the lowest clear local minimum from 390 to 750 nm, and its place is only rough.", "The lowest plasmon is taken as the first energy at which ε₁ rises through zero with an ε₂ under 2, or under 5 if that zero is sharp. The strongest peak of energy loss can lie far higher. Over 8 eV ε₁ often grazes zero, so the plasmon can be many eV wide, and another zero could have counted. Its energy hasn't been tested against measurement."], "structure": {"cell": {"a": 4.718, "c": 8.599}, "sites": [["Li", "1a", 0, 0, 0], ["Li", "2c", 0, 0, 0.3271], ["Li", "2d", "1/3", "2/3", 0.104], ["Li", "2d", "1/3", "2/3", 0.4286], ["In", "2d", "1/3", "2/3", 0.7683]], "relaxed_in": "r²SCAN", "starting_structure": "a calculated one from the Alexandria database"}, "values": {"unscreened_plasma_energy_of_free_electrons_eV": 5.58, "least_unscreened_plasma_energy_over_polarisations_eV": 5.04, "polarisation_of_plasmon_and_onset": "across c", "lowest_plasmon_eV": 10.39, "interband_onset_eV": null, "reflectance_percent": {"450 nm": 28, "550 nm": 73, "633 nm": 81, "650 nm": 82}, "permittivity_at_633_nm": {"ε1": -10, "ε2": 4.1}, "dip_in_reflectance": {"wavelength_nm": 450, "reflectance_percent": 28}, "interband_ε2": {"0.5 eV": 44, "0.75 eV": 22, "1 eV": 23, "1.25 eV": 17, "1.5 eV": 8.7, "2 eV": 3.4, "3 eV": 8.9, "5 eV": 2.8}, "plasmonic_quality_−ε1/ε2_at_633_nm": 2.5, "colour_CIELAB": {"L*": 86, "a*": 1, "b*": 39, "C*": 39}, "sunlight_absorbed_by_an_opaque_piece_percent": 27, "daylight_through_a_10_nm_film_percent": 65, "width_of_hyperbolic_range_eV": 0.0, "absorption_of_a_small_sphere_in_water_um2_per_um3": {"400 to 700 nm": 40, "700 to 1350 nm": 3.5}, "mean_interband_ε2_from_800_to_2500_nm": 21}, "ground_state": {"method": "r²SCAN", "program": "dft", "energy_above_hull_meV_per_atom": 8, "magnetic_order": "none"}, "notes_on_the_results": {"notes": ["The free electrons' plasma energy is 5.58 eV (5.8 across c and 5.0 along c). The plasmon is given for light polarised across c, where the crystal conducts best. That polarisation's ε₁ first rises through zero at 2.79 eV, but with an ε₂ of 4.7 that is too damped to count as a plasmon. With such a loss a zero counts only if its width is under a fifth of its energy, and this one's width is 1.06 eV. The lowest zero that is sharp, or has little loss, is the plasmon at 10.39 eV. By axis, the lowest plasmons are: none under 8 eV (a zero at 2.79 eV is too damped) across c and 2.62 eV along c.", "Up to 8 eV, the mean ε₂ of the transitions between bands has a local peak of 9.6 at 3.2 eV. For light polarised across c, the ε₂ of the transitions between bands is already over 1 at 0.3 eV, the lowest energy that is looked at, so no onset is given. A clear window, in which it stays under 1 just above the plasmon, is looked for only where the plasmon lies under 5 eV.", "At 633 nm, depending on the polarisation, it reflects 83% across c and 79% along c, a contrast of 4 points.", "Between 0.5 and 5 eV, a small sphere of it in water absorbs with its most prominent peak at 2.35 eV, where its cross-section for each volume is 93 μm² per μm³ and ε is −3.9 + 2.6i for the polarisation that absorbs most. By 5 eV that cross-section has risen further, to 185. The sphere's plasmon needs ε₁ near −3.5 and a small ε₂.", "From 2.63 eV to 2.79 eV, ε₁ is negative for one polarisation and positive for another, and that is the widest of several such stretches. But to count as hyperbolic it has to be larger in size than ε₂ in both, and no such range is 0.05 eV wide. Within that stretch it comes nearest at 2.67 eV, where ε is −1.2 + 4.1i across c and 1.1 + 3.3i along c."]}, "run_times": {"this_property": ["r²SCAN single point with independent-particle optics (9 atoms, 405 k-points, 74 bands, k·p interpolation between the k-points): 43 s on 4 vCPUs (Intel Xeon)."]}}